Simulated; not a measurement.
{"formula": "CsLi2LaI6", "space_group": "R-3", "property": "spin–orbit splittings at the band edges", "method": {"name": "r²SCAN with spin–orbit coupling", "program": "dft", "known_error": "In our tests on 11 semiconductors with no atom heavier than tellurium, r²SCAN's split-off energies were typically 5% under the measured ones (in Carrier and Wei, arXiv:cond-mat/0403409), while its gaps are usually too narrow, and its spin splittings have had only one test against measurement (Sakano et al., arXiv:1205.3005)."}, "notes": ["The bands, and so the gap, were made self-consistent with spin–orbit coupling, with no atom moved.", "The crystal has an inversion, which with time reversal keeps every level twofold, so no band's spins are split.", "Coordinates of k are in the reciprocal axes of the conventional cell.", "The remaining notes are on the crystal's structure and ground state.", "The gap of a halide in r²SCAN+rVV10 is typically 25 to 35% too narrow, by our tests.", "With spin–orbit coupling a gap in r²SCAN+rVV10 is usually too narrow, so it needn't be nearer the real one than the gap without."], "structure": {"cell": {"a": 7.612, "c": 27.587}, "sites": [["Cs", "3a", 0, 0, 0], ["Li", "6c", 0, 0, 0.1673], ["La", "3b", 0, 0, 0.5], ["I", "18f", 0.0052, 0.3492, 0.4369]], "relaxed_in": "r²SCAN+rVV10", "starting_structure": "a calculated one from the Alexandria database"}, "values": {"r²SCAN_gap_without_the_coupling_eV": 3.61, "r²SCAN_gap_with_the_coupling_eV": 3.22, "valence_top_at": "Γ", "conduction_bottom_at": "zone-boundary point k = (0, 0, 1.5)", "valence_spin_splitting_meV": 0, "valence_spin_splitting_coefficient_α_eV_Å": 0, "conduction_spin_splitting_meV": 0, "conduction_spin_splitting_coefficient_α_eV_Å": 0}, "ground_state": {"method": "r²SCAN+rVV10", "program": "dft", "energy_above_hull_meV_per_atom": 50, "magnetic_order": "none"}, "notes_on_the_results": {"notes": ["Without the coupling, neither edge is a threefold level that lies clear of the other bands, so no split-off energy is given."]}, "run_times": {"this_property": ["r²SCAN single point, 2 runs (10 atoms): 11 s (25 k-points) and 16 s (100 k-points) on 4 vCPUs (Intel Xeon).", "r²SCAN single point with band energies (10 atoms, 25 k-points, bands at 51 k-points): 11 s on 16 vCPUs (Intel Xeon).", "r²SCAN single point with band energies (10 atoms, 25 k-points, bands at 28 k-points): 38 s on 4 vCPUs (Intel Xeon).", "r²SCAN+SOC single point with band energies (10 atoms, 25 k-points, with a search for the band edges over many further k-points): 8 s on 16 vCPUs (AMD EPYC).", "Together these used 9.4 vCPU-minutes."]}}